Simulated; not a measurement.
{"formula": "Ca3ScRhO6", "space_group": "R-3c", "property": "electric field gradients and quadrupole couplings", "method": {"name": "r²SCAN", "program": "dft", "known_error": "In our tests on 74 crystals, 83 quadrupole couplings of various elements lay typically 10% from the measured ones, and within 25% four times in five, though small ones can be far off."}, "notes": ["The gradients are for atoms at rest. Vzz is the tensor's principal value of largest size. A coupling is the size of eQVzz/h, for the isotope's tabulated quadrupole moment Q (Stone, IAEA, INDC(NDS)-0833, 2021).", "The remaining notes are on the crystal's structure and ground state.", "In our tests on compounds of Rh, Ir, Pd, Pt or Au with oxygen or a halogen, the gap in r²SCAN was typically 30 to 50% narrower than HSE06's, which may itself be too wide."], "caution": "Some of these results are doubtful; see the notes after them.", "values": {"sites": {"Ca": {"Vzz_1e21_V_per_m2": -1.24, "asymmetry": 0.83, "isotope": "43Ca", "quadrupole_coupling_size_MHz": 1.23, "highest_NQR_line_MHz": 0.243}, "Sc": {"Vzz_1e21_V_per_m2": -5.28, "asymmetry": 0.0, "Vzz_axis": "along c", "isotope": "45Sc", "quadrupole_coupling_size_MHz": 28.1, "highest_NQR_line_MHz": 6.02}, "Rh": {"Vzz_1e21_V_per_m2": 3.28, "asymmetry": 0.0}, "O": {"Vzz_1e21_V_per_m2": 7.08, "asymmetry": 0.18, "isotope": "17O", "quadrupole_coupling_size_MHz": 4.38, "highest_NQR_line_MHz": 1.31}}}, "structure": {"cell": {"a": 9.237, "c": 10.813}, "sites": [["Ca", "18e", 0.3682, 0, 0.25], ["Sc", "6a", 0, 0, 0.25], ["Rh", "6b", 0, 0, 0], ["O", "36f", 0.0227, 0.1821, 0.382]], "relaxed_in": "r²SCAN", "starting_structure": "a guess, made by putting other elements into another crystal's structure, and relaxing or resizing it with learned potentials"}, "ground_state": {"method": "r²SCAN", "program": "dft", "energy_above_hull_meV_per_atom": 0, "magnetic_order": "none"}, "notes_on_the_results": {"notes": ["Where the asymmetry is near 1, Vzz's sign and axis say little."]}, "run_times": {"this_property": ["r²SCAN single point with electric field gradients (22 atoms, 175 k-points): 14 s on 4 vCPUs (AMD EPYC)."]}}